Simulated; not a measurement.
{"formula": "CuAlO2", "space_group": "R-3m", "property": "the electronic and static permittivities, Born charges and optical vibrations at Γ", "method": {"name": "the dielectric response, starting from the crystal as relaxed in RPBE", "program": "our DFT code", "run_in": "RPBE", "as_run": ["Our DFT code calculated the response to a field and the vibrations at Γ by perturbation theory in RPBE, for the relaxed crystal. The k-mesh may be coarse for the vibrations. It wasn't refined further, since a small error in their forces would change the static permittivity by under 4%."], "by_quantity": ["birefringence: RPBE, of the electrons alone, at long wavelengths; in size", "refractive index: RPBE, of the electrons alone, at long wavelengths"], "in_general": "Perturbation theory gives the electronic permittivity and, except in most magnets, the Born charges. Where it can't take the ground state's functional, another stands in. Harmonic vibrations give the ions' part. Against measurements, r²SCAN's electronic permittivity was typically 5% off (HSE06's 2%), at worst 31% high or 66% low, and the top frequency 3%. Across 120 crystals, r²SCAN's static permittivity was typically 4% off below 20, and 21% above. Our DFT code gives the electrons' response and force constants. A repeat uses VASP. Our own scripts take slopes where runs give only forces or Berry phases, impose symmetry and sum rules, find the modes, and apply Gonze and Lee's formulas."}, "notes": ["Our DFT code calculated the response to a field and the vibrations at Γ by perturbation theory in RPBE, for the relaxed crystal. The k-mesh may be coarse for the vibrations. It wasn't refined further, since a small error in their forces would change the static permittivity by under 4%."], "structure": {"cell": {"a": 2.91, "c": 17.247}, "sites": [["Cu", "3a", 0, 0, 0], ["Al", "3b", 0, 0, 0.5], ["O", "6c", 0, 0, 0.1102]], "relaxed_in": "RPBE", "starting_structure": "a calculated one from the Materials Project"}, "values": {"electronic_permittivity": 5.51, "static_permittivity": 9.8, "refractive_index": 2.348, "birefringence": 0.296, "lowest_optical_vibration_at_Γ_in_cm⁻¹": 149, "highest_vibration_at_Γ_without_the_longitudinal_shift_in_cm⁻¹": 710, "highest_vibration_at_Γ_with_the_longitudinal_shift_in_cm⁻¹": 813}, "notes_on_the_results": {"notes": ["Electronic permittivity ε∞, with the ions held: 5.96 in the plane of a and b and 4.61 along c, with a mean of 5.51. Well below the gap and above the vibrations, the mean gives a refractive index of 2.348, and the birefringence is 0.296, with the lower index for a field along c.", "Born charges in e, as means over directions: Cu +1.06 (principal values +0.80, +0.80 and +1.59), Al +3.06, O −2.06.", "Static permittivity, with the ions free and the cell held: 11.0 in the plane of a and b and 7.47 along c, with a mean of 9.79. Of the 4.28 that the ions add to the mean, 3.18 comes from the vibration at 456 cm⁻¹ (kinetic energy 52% O and 48% Al) and 0.94 from that at 639 cm⁻¹ (60% O and 38% Al). The lowest vibration that adds 0.1 or more is at 149 cm⁻¹ (48% Cu, 30% Al and 22% O), and adds 0.15. The polar vibrations' mean frequency, weighted by what each adds and taken over inverse squares, is 420 cm⁻¹.", "Optical vibrations at Γ, without the longitudinal shift, in cm⁻¹: 149* (×2), 392 (×2), 425*, 456* (×2), 639*, 710. Those marked * are infrared-active. The lowest one's kinetic energy is 48% Cu, 30% Al and 22% O, and the highest one's 100% O. With the field that a long polar wave brings, the highest frequency in any direction is 813 cm⁻¹, and that vibration's kinetic energy is 62% O and 35% Al."]}, "run_times": {"this_calculation": ["Our DFT code, RPBE DFPT Γ-point phonons, permittivity and Born charges with their ground state (4 atoms, 432 k-points, 432-point k-mesh for the density and further k-points of its own for the field's response): 8 s on 4 vCPUs (AMD EPYC)."]}}